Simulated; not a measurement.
{"formula": "RbSrMnCl5", "space_group": "C2/c", "property": "orbital make-up of the electronic states", "method": {"name": "r²SCAN+U+rVV10 (U = 1.7 eV on Mn), with Löwdin's projections of the states", "program": "our DFT code", "known_error": "In our tests on eleven compounds of Cr to Ni, VASP's U, which acts on other orbitals than our DFT code's, gave the d states 1 to 9 points more of the valence edge, in one made the lowest empty state another band's, and moved the d states' centre up by up to 0.4 eV and the anion's p down by up to 0.6 in the five where those were compared, while another choice of orbitals often changes a share by 10 to 60% of itself."}, "notes": ["Our DFT code projects the states on free atoms' orbitals, made orthogonal by Löwdin's method, and our own script averages over energy, so counts and shares are approximate.", "A shell's centre is the mean energy of the middle 80% of its filled states, over all its element's atoms, and its marks are the means around their 10% and 90% points. Its count includes its share of the bonds, so a formally empty shell has one too.", "Energies are from the valence-band top, and states are counted down to −12 eV, or −17 for Rb 4p and Cl 3p. A shell may have gaps between its marks, so its centre is a mean and needn't be a level. Weight in a distant band can pull a mark far out, and the centre too.", "The U lowers the filled states of the shell that it acts on and raises the empty ones, so these figures depend on its size.", "The shares of the highest filled and the lowest empty state are means over any states that are degenerate with them. Those within 0.3 eV can differ, since a flatter band nearby can outweigh that state.", "The empty d shell of Sr is projected on for the shares, and not for the counts.", "The d shell of Sr is wide enough to take in part of the neighbours' states, so its weight in the filled states can be too high.", "These states are calculated without spin–orbit coupling, which would split Rb 4p.", "The remaining notes are on the crystal's structure and ground state.", "In our tests on five chlorides and bromides, the gap in r²SCAN with a U was up to 1.5 eV too narrow.", "r²SCAN+U+rVV10 can choose the wrong magnetic order, or give one to a crystal that really has none."], "caution": "Some of these results are doubtful; see the notes after them.", "structure": {"cell": {"a": 9.021, "b": 12.48, "c": 9.872, "beta": 111.81}, "sites": [["Rb", "4e", 0, 0.3525, 0.25], ["Sr", "4a", 0, 0, 0], ["Mn", "4e", 0, 0.6829, 0.25], ["Cl", "4e", 0, 0.1004, 0.25], ["Cl", "8f", 0.1241, 0.2077, 0.6267], ["Cl", "8f", 0.1709, 0.4294, 0.9399]], "relaxed_in": "r²SCAN+U+rVV10 (U = 1.7 eV on Mn)", "starting_structure": "a calculated one from the Alexandria database"}, "values": {"filled_shells": {"Rb 4p": {"electrons_per_atom": 6.0, "centre_eV": -8.81, "lower_mark_eV": -8.8, "upper_mark_eV": -8.8}, "Mn 3d": {"electrons_per_atom": 5.2, "centre_eV": -2.32, "lower_mark_eV": -3.5, "upper_mark_eV": -0.3}, "Cl 3p": {"electrons_per_atom": 5.7, "centre_eV": -1.57, "lower_mark_eV": -2.9, "upper_mark_eV": -0.6}}, "shares_within_0.3_eV_of_the_valence_band_top_percent": {"Cl 3p": 64, "Mn 3d": 33, "Sr 4d": 1, "the rest": 2}, "shares_within_0.3_eV_of_the_conduction_band_bottom_percent": {"Mn 3d": 18, "Cl 3p": 4, "Sr 4d": 3, "the rest": 75}, "shares_of_the_highest_filled_state_percent": {"Cl 3p": 66, "Mn 3d": 32, "the rest": 2}, "shares_of_the_lowest_empty_state_percent": {"Cl 3p": 3, "Sr 4d": 2, "the rest": 95}, "other_spins_edge_below_the_valence_band_top_eV": 0.7, "other_spins_edge_above_the_conduction_band_bottom_eV": 0.26, "top_and_bottom_have_opposite_spins": false}, "ground_state": {"method": "r²SCAN+U+rVV10", "program": "our DFT code", "energy_above_hull_meV_per_atom": 90, "magnetic_order": "ferromagnetic", "kind_of_order_is_decided_in_this_method": false}, "notes_on_the_results": {"notes": ["The highest energy at which Rb 4p holds most of the states is −8.75 eV, and the next band begins 5.15 eV above that.", "The rest of the states lies in shells that aren't named, such as most elements' outer s, or in no orbital, as between the atoms. At the conduction-band bottom it is so large that the named shells are a poor description. Most metals' empty p shells aren't projected on, so their neighbours' counts and shares take in part of that weight.", "The remaining notes are on the crystal's structure and ground state.", "The magnetic order is undecided, since the lowest states are too close to rank with confidence.", "The gap depends on the order: in r²SCAN+U+rVV10 and on the same k-points, another state, with opposed spins and no net moment, has a gap that is 0.26 eV wider."]}, "run_times": {"this_property": ["Our DFT code, r²SCAN+U+rVV10 single point with density of states, 2 runs (16 atoms, 48 k-points, 384-point k-mesh for the density of states, spin-polarised): 1.9 to 3.5 min each on 16 vCPUs (Intel Xeon).", "Of these, the runs added for the analysis of the shells (methods run: r²SCAN+U+rVV10) used 56 vCPU-minutes.", "Of these, the runs added for the analysis of the band edges (methods run: r²SCAN+U+rVV10) used 30 vCPU-minutes.", "A calculation may also rest on runs that weren't added for it."]}}